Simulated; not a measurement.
{"material": "amorphous SiO₂/largely crystalline HfO₂ with an oxide layer of 75% Ba and 25% Dy", "family": "dipole layers between amorphous silica and largely crystalline hafnia", "design": {"dopant": "Ba", "codopant": "Dy", "share": 25}, "added_cations_1e14_per_cm2": {"Ba": 5.44, "Dy": 1.81}, "method": "Learned potentials made this structure. NEP89 quenched the two films, and PET-MAD relaxed them, and then, with every mass set to 25 u, melted the middle of the stack at 5000 K, held it at 3200 K for 4.5 ps, cooled it to 1400 K in 9 ps and then to 100 K, and relaxed it. r²SCAN in our DFT code at 500 eV (PAW, Γ point, dipole correction) then relaxed it for up to 12 steps, towards 0.12 eV/Å. Atoms tagged 0 stayed where the potentials put them, and those tagged 2 moved as one body. The undoped stacks' and crystalline oxides' values were calculated beforehand in our DFT code, with the same PAW files. A threshold shift is the vacuum step of a blank, which is the same stack with a layer of HfO₂, less this stack's. The learned potential is poor for open 4f shells, so it melted Y in place of Dy, and only the DFT relaxation tells the two apart. There Dy is trivalent, with its 4f electrons held in the core, so their levels are left out of the gap.", "check_against_measurements": "This method missed its check: for six elements, differences between mean shifts were 0.32 V off, where 0.25 was allowed and predicting no change gives 0.44. That supports a large change's direction, and not its size. The other quantities are unchecked. No measured shift was compared for Ba. Measured with Dy alone, in other stacks: about −0.25 V from a 1 nm cap, of which an unknown share reached the interface (Van Elshocht et al., Journal of Vacuum Science and Technology B 27, 209, 2009).", "limits": "There is no silicon channel, gate metal or fixed charge, and the layer was put at the interface by hand. The potentials have no explicit long-range electrostatics. PET-MAD's energies favour large dipoles more than r²SCAN's do, so it probably exaggerates differences between layers. The slab's free faces can set its gap. The melt's height is fixed by an assumed volume for each oxide, which the added thickness mostly repeats.", "note": "This is one small glass. Its step scatters from glass to glass by 0.6 to 1.2 V, depending on the layer, so only the mean of many is a prediction. A state's shares are as our DFT code divides it among the atoms, and another division would give other shares.", "caution": "Some of these results are doubtful; see the notes after them.", "zero_of_the_shifts": "The blank only adds HfO₂ to HfO₂, which should shift nothing, yet its vacuum step lies 0.26 ± 0.05 V from that of the stack with no layer, for an unknown cause. So the zero of these shifts is unsure by about that much, and those from the blank were mostly more negative than the measured ones.", "threshold_shift_of_all_cells_V": {"mean": -1.202, "standard_error": 0.08, "cells": 128, "mean_from_the_stack_with_no_layer": -0.937}, "r2SCAN": {"vacuum_step_hafnia_less_silica_eV": -1.385, "slab_gap_eV": 3.701, "highest_filled_state_shares": {"O": 0.94, "Si": 0.04, "Hf": 0.01, "Ba": 0.02, "Dy": 0.0}, "lowest_empty_state_shares": {"O": 0.45, "Si": 0.0, "Hf": 0.55, "Ba": 0.0, "Dy": 0.0}, "threshold_shift_V": -0.456, "largest_force_left_eV_per_angstrom": 0.427, "dopants": {"Ba": {"effective_coordination_number": 5.95, "oxygen_bond_angstrom": 2.754, "share_of_its_oxygens_on_Si": 0.57, "share_of_its_oxygens_on_Hf": 0.55}, "Dy": {"effective_coordination_number": 5.21, "oxygen_bond_angstrom": 2.262, "share_of_its_oxygens_on_Si": 0.83, "share_of_its_oxygens_on_Hf": 0.25}}, "Si_O_Si_bridges": 40, "oxygens_on_one_Si": 16, "O_O_bonds": 0}, "structure_from_the_learned_potentials": {"cell_angstrom": [10.5, 10.5, 30.0], "elements": "O Si O Si O O Si Si O Si O Si O O O O Si O O O O Si Si O O O Si O O O O O Si O O O O Si O O O O Si O O Si Si Si O O O Si O O Si O O O O O O Si Si O O O O O Si Si Si Si O Hf O O Hf O O O Hf Hf O O O Hf O Hf O Hf O O Hf O O O O Hf O O O O O Hf Hf O O Hf Hf O O Hf Hf O Hf O O Hf O O O O O O O O Hf O Hf O Hf O O O O O O Hf O O O Hf Hf Hf Ba O O Ba O O Ba O O Dy O O Ba Dy Ba O Ba", "tags": "00111000011111000101011110011001010101110110101111110011011000000000001111222222211212111121222212111111212122222222212111122221112212121111211111111111111111111", "positions_angstrom": [[10.264, 2.8, 5.611], [2.263, 7.018, 7.155], [8.513, 7.141, 12.985], [8.127, 9.05, 16.244], [3.439, 8.319, 10.839], [3.798, 2.827, 8.4], [10.419, 5.594, 7.651], [8.931, 3.667, 6.12], [3.517, 6.931, 6.152], [5.173, 9.831, 16.968], [4.416, 1.129, 10.202], [3.849, 2.645, 10.026], [10.319, 3.432, 14.378], [5.636, 9.622, 11.163], [2.628, 7.058, 8.736], [5.298, 7.05, 7.976], [6.586, 6.3, 8.568], [9.097, 9.919, 15.307], [7.691, 7.498, 8.633], [8.673, 6.07, 10.699], [1.378, 5.684, 6.972], [8.584, 1.316, 10.813], [4.332, 9.0, 11.992], [9.104, 2.761, 10.187], [9.476, 0.38, 9.842], [4.754, 1.205, 6.459], [3.985, 2.627, 6.796], [7.033, 1.118, 10.388], [1.077, 9.82, 11.263], [5.816, 10.239, 8.43], [1.142, 0.468, 6.241], [4.846, 8.212, 13.253], [9.658, 3.0, 8.681], [3.407, 10.274, 12.525], [2.437, 2.69, 6.248], [6.26, 5.568, 12.318], [10.167, 6.987, 8.427], [7.925, 5.881, 12.227], [5.034, 3.54, 10.809], [7.603, 7.566, 15.768], [7.506, 3.908, 5.334], [1.34, 6.685, 11.066], [5.728, 0.246, 9.977], [3.308, 9.922, 7.551], [8.453, 4.472, 12.922], [5.055, 7.336, 6.389], [0.136, 9.797, 9.964], [9.026, 7.225, 9.569], [6.226, 5.678, 9.944], [8.01, 2.449, 14.807], [9.7, 8.469, 10.358], [5.253, 5.111, 11.064], [1.452, 8.335, 6.647], [1.031, 9.946, 8.648], [2.758, 6.94, 10.366], [2.436, 2.897, 10.613], [5.306, 8.948, 6.165], [3.796, 5.796, 10.957], [0.369, 6.571, 16.515], [5.923, 6.235, 5.523], [10.247, 4.506, 8.833], [1.723, 9.815, 7.226], [6.281, 4.722, 6.095], [6.855, 5.044, 7.584], [4.933, 3.802, 6.167], [8.547, 2.899, 7.503], [9.44, 5.187, 6.43], [0.447, 2.175, 8.096], [0.943, 2.064, 6.526], [4.836, 10.209, 7.124], [1.794, 10.461, 12.615], [8.718, 3.846, 14.428], [0.841, 6.011, 13.833], [9.412, 1.325, 20.322], [0.545, 6.56, 24.603], [0.54, 9.001, 24.665], [9.294, 2.613, 24.242], [2.29, 6.609, 22.644], [4.04, 6.558, 24.601], [2.291, 1.361, 22.66], [2.29, 7.855, 24.233], [4.038, 4.073, 18.476], [9.588, 0.916, 18.417], [9.291, 9.334, 22.851], [4.304, 7.8, 20.444], [5.793, 2.613, 24.242], [0.279, 2.759, 19.888], [6.322, 2.948, 21.024], [4.405, 8.482, 16.608], [2.551, 6.519, 20.52], [5.788, 6.613, 22.644], [1.91, 0.126, 18.504], [0.544, 5.196, 23.126], [2.291, 4.079, 22.845], [7.542, 9.002, 24.666], [0.542, 3.758, 24.661], [2.669, 2.699, 17.967], [9.291, 7.857, 24.235], [4.085, 5.184, 21.002], [1.635, 8.166, 19.862], [7.515, 10.474, 20.986], [8.954, 8.488, 17.573], [7.859, 2.503, 19.965], [0.358, 4.608, 19.14], [4.042, 10.448, 23.142], [4.963, 3.463, 16.84], [9.294, 6.609, 22.648], [8.974, 6.488, 16.935], [7.543, 10.449, 23.145], [5.793, 4.084, 22.847], [7.543, 1.316, 24.619], [2.292, 2.611, 24.243], [0.542, 10.448, 23.143], [9.295, 4.079, 22.843], [7.545, 5.196, 23.124], [0.545, 1.314, 24.619], [4.04, 9.0, 24.663], [0.908, 1.789, 17.765], [4.043, 1.314, 24.618], [2.296, 5.333, 18.861], [5.47, 10.094, 18.565], [1.335, 1.302, 15.905], [5.05, 2.817, 19.651], [5.793, 9.338, 22.855], [7.545, 3.758, 24.657], [5.792, 1.365, 22.66], [5.791, 7.856, 24.233], [0.408, 10.453, 21.0], [5.78, 9.459, 20.374], [8.565, 4.951, 15.618], [4.041, 5.195, 23.126], [2.291, 9.334, 22.852], [7.092, 4.857, 21.008], [9.292, 1.36, 22.662], [0.714, 5.577, 20.941], [7.54, 6.561, 24.597], [4.06, 10.431, 21.037], [2.224, 9.984, 20.272], [9.233, 5.727, 18.76], [5.351, 5.634, 18.537], [4.041, 3.756, 24.659], [5.776, 6.295, 20.31], [3.54, 2.436, 15.773], [0.865, 4.881, 15.45], [7.157, 2.133, 17.352], [1.103, 9.454, 13.742], [4.453, 0.624, 16.315], [5.275, 6.545, 15.024], [4.465, 2.457, 14.146], [0.222, 3.738, 17.277], [9.456, 7.987, 20.317], [6.942, 7.87, 20.08], [1.255, 1.424, 12.899], [10.1, 1.101, 14.291], [2.683, 4.323, 15.55], [6.76, 9.98, 16.397], [0.756, 4.016, 11.779], [0.154, 7.664, 12.666], [1.778, 8.968, 16.368], [8.805, 1.147, 12.373], [6.119, 0.865, 13.546]]}, "structure_after_r2SCAN": {"cell_angstrom": [10.5, 10.5, 30.0], "elements": "O Si O Si O O Si Si O Si O Si O O O O Si O O O O Si Si O O O Si O O O O O Si O O O O Si O O O O Si O O Si Si Si O O O Si O O Si O O O O O O Si Si O O O O O Si Si Si Si O Hf O O Hf O O O Hf Hf O O O Hf O Hf O Hf O O Hf O O O O Hf O O O O O Hf Hf O O Hf Hf O O Hf Hf O Hf O O Hf O O O O O O O O Hf O Hf O Hf O O O O O O Hf O O O Hf Hf Hf Ba O O Ba O O Ba O O Dy O O Ba Dy Ba O Ba", "tags": "00111000011111000101011110011001010101110110101111110011011000000000001111222222211212111121222212111111212122222222212111122221112212121111211111111111111111111", "positions_angstrom": [[10.264, 2.8, 5.611], [2.263, 7.018, 7.155], [8.497, 7.334, 12.934], [7.892, 9.466, 16.152], [3.319, 8.509, 10.757], [3.798, 2.827, 8.4], [10.419, 5.594, 7.651], [8.931, 3.667, 6.12], [3.517, 6.931, 6.152], [4.964, 10.388, 16.762], [4.421, 1.231, 10.231], [3.796, 2.719, 10.024], [10.141, 3.744, 14.456], [5.548, 9.721, 11.176], [2.628, 7.058, 8.736], [5.298, 7.05, 7.976], [6.586, 6.3, 8.568], [8.986, 10.237, 15.276], [7.691, 7.498, 8.633], [8.64, 6.158, 10.693], [1.378, 5.684, 6.972], [8.532, 1.384, 10.784], [4.188, 9.161, 11.955], [9.08, 2.812, 10.178], [9.437, 0.433, 9.833], [4.754, 1.205, 6.459], [3.985, 2.627, 6.796], [6.995, 1.192, 10.321], [0.982, 9.923, 11.287], [5.816, 10.239, 8.43], [1.142, 0.468, 6.241], [4.566, 8.298, 13.191], [9.658, 3.0, 8.681], [3.302, 10.49, 12.475], [2.437, 2.69, 6.248], [6.198, 5.782, 12.297], [10.167, 6.987, 8.427], [7.867, 6.078, 12.202], [4.918, 3.629, 10.942], [7.32, 8.009, 15.64], [7.506, 3.908, 5.334], [1.287, 6.784, 11.025], [5.696, 0.298, 9.96], [3.308, 9.922, 7.551], [8.368, 4.659, 12.864], [5.055, 7.336, 6.389], [0.106, 9.859, 9.944], [9.03, 7.268, 9.55], [6.204, 5.595, 9.905], [7.78, 2.754, 14.711], [9.686, 8.528, 10.319], [5.198, 5.232, 11.086], [1.452, 8.335, 6.647], [1.031, 9.946, 8.648], [2.713, 7.071, 10.357], [2.362, 2.952, 10.559], [5.306, 8.948, 6.165], [3.77, 5.952, 10.947], [0.042, 6.994, 16.338], [5.923, 6.235, 5.523], [10.247, 4.506, 8.833], [1.723, 9.815, 7.226], [6.281, 4.722, 6.095], [6.855, 5.044, 7.584], [4.933, 3.802, 6.167], [8.547, 2.899, 7.503], [9.44, 5.187, 6.43], [0.447, 2.175, 8.096], [0.943, 2.064, 6.526], [4.836, 10.209, 7.124], [1.675, 10.617, 12.632], [8.54, 4.14, 14.409], [0.823, 6.202, 13.751], [9.019, 1.926, 20.192], [0.157, 7.322, 24.426], [0.152, 9.764, 24.487], [8.906, 3.376, 24.064], [1.902, 7.371, 22.467], [3.652, 7.321, 24.424], [1.904, 2.124, 22.483], [1.903, 8.617, 24.056], [3.626, 4.733, 18.025], [9.264, 1.466, 18.31], [8.903, 10.096, 22.674], [3.791, 8.561, 20.212], [5.406, 3.376, 24.065], [-0.064, 3.312, 19.812], [5.94, 3.767, 20.8], [4.13, 9.071, 16.481], [2.095, 7.123, 20.334], [5.4, 7.375, 22.466], [1.624, 0.614, 18.414], [0.156, 5.958, 22.949], [1.904, 4.842, 22.667], [7.154, 9.764, 24.489], [0.154, 4.52, 24.483], [2.429, 3.135, 17.933], [8.903, 8.62, 24.057], [3.705, 5.948, 20.868], [1.147, 8.714, 19.629], [7.144, 11.153, 20.793], [8.672, 8.87, 17.483], [7.515, 3.197, 19.861], [-0.041, 5.136, 19.068], [3.654, 11.21, 22.965], [4.732, 3.916, 16.579], [8.906, 7.372, 22.47], [8.652, 6.89, 16.777], [7.155, 11.212, 22.967], [5.405, 4.846, 22.67], [7.155, 2.078, 24.442], [1.904, 3.374, 24.065], [0.154, 11.21, 22.966], [8.908, 4.842, 22.665], [7.157, 5.958, 22.946], [0.157, 2.077, 24.442], [3.652, 9.762, 24.485], [0.651, 2.287, 17.723], [3.655, 2.076, 24.44], [1.869, 5.875, 18.737], [5.117, 10.826, 18.349], [1.156, 1.808, 15.861], [4.751, 3.68, 19.378], [5.405, 10.1, 22.677], [7.157, 4.521, 24.48], [5.404, 2.128, 22.483], [5.403, 8.618, 24.056], [0.072, 11.084, 20.84], [5.388, 10.208, 20.18], [8.263, 5.289, 15.524], [3.654, 5.958, 22.948], [1.903, 10.097, 22.674], [6.666, 5.67, 20.779], [8.905, 2.123, 22.484], [0.287, 6.223, 20.799], [7.152, 7.324, 24.42], [3.684, 11.152, 20.867], [1.888, 10.459, 20.176], [8.827, 6.2, 18.614], [4.838, 6.365, 18.25], [3.653, 4.519, 24.481], [5.288, 7.024, 20.032], [3.205, 2.823, 15.694], [0.664, 5.284, 15.465], [6.834, 2.624, 17.26], [1.056, 9.59, 13.757], [4.394, 1.181, 15.933], [4.972, 6.901, 15.089], [3.685, 3.097, 13.906], [-0.056, 4.221, 17.232], [9.009, 8.616, 20.118], [6.469, 8.587, 19.844], [1.08, 1.564, 12.887], [9.86, 1.422, 14.23], [2.514, 4.966, 15.958], [6.581, 10.433, 16.334], [0.803, 4.134, 11.866], [0.129, 7.857, 12.594], [1.432, 9.358, 16.398], [8.667, 1.275, 12.353], [5.594, 1.749, 13.135]]}, "notes_on_the_results": {"known_limit": "Where our DFT code holds a lanthanide's 4f shell in the core, it uses pslibrary's PAW files with an added f projector. That projector was set by agreement with VASP, so a repeat in VASP isn't wholly independent. "}, "run_times": ["melt and quench of 2 cells with the learned potential PET-MAD, 64 runs (161 atoms): 2,192 to 5,043 s each on 4 vCPUs (AMD EPYC, Intel Xeon).", "r²SCAN relaxation in our DFT code, 128 runs (161 atoms): 113 to 1,314 s each on 16 vCPUs (AMD EPYC, Intel Xeon).", "HSE06 single point in our DFT code, 4 runs (161 atoms): 537 to 1,134 s each on 16 vCPUs (AMD EPYC, Intel Xeon)."]}